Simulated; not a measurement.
{"formula": "Ba2Si", "space_group": "Pnma", "property": "surface energy and band edges", "of": {"face": "(1 0 1)", "terminations": ["Ba, with Si at 0.51 Å beneath it as cut", "Ba, with BaSi at 0.26 Å beneath it as cut"]}, "method": {"name": "r²SCAN on a slab, with HSE06 for the band edges that are marked so", "program": "dft", "known_error": "In our tests on ten faces, ionisation energies were on average 0.4 eV off in HSE06 and 0.8 in r²SCAN, and up to 1.1 and 1.7 too low (MgO), and seven faces' affinities 0.3 and 0.4 eV off on average, and up to 0.9 and 1.2; the surface energy is untested."}, "notes": ["The band edges given are the crystal's own.", "The surface stress is rough: in our test on one face of a metal, it went from 0.8 to 1.9 N/m with the mesh and the thickness.", "The slab's two sides differ, so its energy and stress are their means, and any pair of numbers is in the order of the terminations.", "The slab is bare and stoichiometric. A learned potential (PET-OMat) chose its cut and starting positions, from which r²SCAN relaxed it, with its middle held. A reconstruction may have been missed."], "caution": "Some of these results are doubtful; see the notes after them.", "values": {"mean_surface_energy_J_per_m2": 0.59, "ionisation_energy_eV": [2.25, 1.87], "electron_affinity_eV": [2.09, 1.72], "ionisation_energy_hse06_eV": [2.3, 1.97], "electron_affinity_hse06_eV": [1.99, 1.67], "work_function_eV": [2.35, 1.98], "mean_tensile_surface_stress_averaged_over_directions_N_per_m": 0.7, "outer_atoms_move_out_from_slab_middle_A": [{"Ba": -0.06}, {"Ba": -0.1}]}, "structure": {"cell": {"a": 8.465, "b": 5.411, "c": 10.121}, "sites": [["Ba", "4c", 0.0189, 0.25, 0.1715], ["Ba", "4c", 0.1464, 0.25, 0.5835], ["Si", "4c", 0.2492, 0.25, 0.9003]], "relaxed_in": "r²SCAN", "starting_structure": "a calculated one from the Materials Project", "slab": {"atoms": 36, "thickness_A": 19.5, "surface_cell": {"a": 5.41, "b": 13.19, "gamma": 90.0}}}, "ground_state": {"method": "r²SCAN", "program": "dft", "energy_above_hull_meV_per_atom": 0, "magnetic_order": "none"}, "notes_on_the_results": {"notes": ["Relaxing moves Ba atoms by up to 1.3 Å, so the values are of a face that has rearranged, and may no longer end as it was cut.", "The slab has no gap, because its faces have states of their own or charge passes between them. Moments or a larger reconstruction could open a gap and lower the energy.", "In the slab's middle the Fermi level lies 0.1 eV under the crystal's gap. In a thick crystal, charge would pass between the face and the inside and bend the bands, so the ionisation energy and the affinity may be too low by about as much.", "HSE06 was run on a mesh that is coarse for a slab with no gap, so its band edges are less sure.", "The cut breaks 9.8 Ba–Si (3.32 to 3.60 Å) bonds per nm², besides 16.8 Ba–Ba (3.93 to 4.31 Å) and 2.8 Ba–Si (4.07 Å) contacts, for the two new faces together.", "Another cut of this face gives 0.62 J/m².", "The remaining notes are on the crystal's structure and ground state.", "In r²SCAN, a gap as narrow as this crystal's is often half the real one, or less."]}, "run_times": {"this_property": ["The learned potential PET-OMat, first guess at the structure, which DFT may not use (12 atoms): 9 s on 4 vCPUs (AMD EPYC).", "The learned potential PET-OMat, screening and relaxations of candidate slabs, 3 runs (at most 128 atoms): from 57 s (1 face) to 3.8 min (13 faces) on 16 vCPUs (AMD EPYC), summing to 6.0 min.", "r²SCAN relaxation in a fixed cell, 13 runs (cell with vacuum): from 20 s (24 atoms, 15 k-points, 5 steps) to 2.6 min (36 atoms, 21 k-points, 6 steps) on 16 vCPUs (Intel Xeon), summing to 13 min.", "r²SCAN single point, 14 runs: from 13 s (12 atoms, 500 k-points) to 3.5 min (36 atoms, 50 k-points, cell with vacuum) on 16 vCPUs, summing to 14 min.", "r²SCAN single point, 8 runs: from 26 s (12 atoms, 108 k-points) to 60 s (24 atoms, 8 k-points, cell with vacuum) on 4 vCPUs (Intel Xeon), summing to 5.0 min.", "r²SCAN single point with band energies, 5 runs (36 atoms, cell with vacuum): from 60 s (18 k-points, bands at 18 k-points) to 2.2 min (50 k-points, bands at 18 k-points) on 16 vCPUs (Intel Xeon), summing to 8.0 min.", "r²SCAN single point with band energies, 2 runs (12 atoms, bands at 1 k-point): 14 s (32 k-points) and 15 s (54 k-points) on 4 vCPUs (Intel Xeon).", "HSE06 single point with band energies, 2 runs (12 atoms, 32 k-points): 14 s (bands at 2 k-points) and 35 s (bands at 4 k-points) on 32 vCPUs (AMD EPYC).", "HSE06 single point, 5 runs (24 atoms, cell with vacuum): from 59 s (6 k-points) to 3.3 min (8 k-points) on 16 vCPUs (Intel Xeon), summing to 10 min.", "Together these used 14 vCPU-hours.", "These runs were for 5 cuts of its faces together."]}}